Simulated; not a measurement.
{"formula": "HfNi2Si2", "space_group": "I4/mmm", "property": "plasma frequency and Fermi velocity", "method": {"name": "r²SCAN", "program": "The DFT code and BoltzTraP2 26.3.1", "known_error": "In our tests on 28 metals, its plasma frequencies missed the measured ones by 13% in the median and were mostly too high, most of all in the magnets Fe and FeSn, at 1.7 and 2.6 times the measured."}, "notes": ["BoltzTraP2 interpolated the bands from 712 irreducible k-points. The sums over the Fermi surface are at 300 K, without spin–orbit coupling. The plasma frequency is Drude's, unscreened. All electrons are taken to have one mean free path λ, which isn't calculated. Correlations that make electrons heavier are left out."], "values": {"plasma_frequency_eV": 5.52, "rms_fermi_velocity_1e5_m_per_s": 5.79, "resistivity_times_mean_free_path_1e-16_ohm_m2": 9.72, "lowest_plasma_frequency_eV": 4.8, "highest_plasma_frequency_eV": 6.73, "resistivity_times_mean_free_path_along_best_axis_1e-16_ohm_m2": 7.16, "resistivity_times_mean_free_path_along_worst_axis_1e-16_ohm_m2": 11.8}, "structure": {"cell": {"a": 3.727, "c": 9.607}, "sites": [["Hf", "2a", 0, 0, 0], ["Ni", "4d", 0, 0.5, 0.25], ["Si", "4e", 0, 0, 0.3802]], "relaxed_in": "r²SCAN", "starting_structure": "a calculated one from the Materials Project"}, "ground_state": {"method": "r²SCAN", "program": "dft", "energy_above_hull_meV_per_atom": 0, "magnetic_order": "none"}, "notes_on_the_results": {"notes": ["The plasma frequency is 4.80 eV in the ab plane and 6.73 along c, with a root mean square of 5.52.", "The resistivity times λ is 11.8 × 10⁻¹⁶ Ω m² in the ab plane and 7.16 along c, with a harmonic mean of 9.72."]}, "run_times": {"this_property": ["r²SCAN single point with band energies, 4 runs (5 atoms, 800 k-points): from 8 s (bands at 108 k-points) to 14 s (bands at 320 k-points) on 4 vCPUs (AMD EPYC), summing to 45 s.", "r²SCAN single point with band energies (5 atoms, 800 k-points, bands at 712 k-points): 11 s on 16 vCPUs (Intel Xeon).", "BoltzTraP2, band interpolation and Boltzmann transport, 3 runs (5 atoms, 3 bands): from 8 s (108 irreducible k-points) to 10 s (712 irreducible k-points) on 4 vCPUs (AMD EPYC), summing to 28 s.", "Together these used 7.8 vCPU-minutes."]}}